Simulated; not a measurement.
{"formula": "BaPt2P", "space_group": "I4_1/amd", "property": "surface energy and work function", "of": {"face": "(1 0 1)", "terminations": ["Pt, with Ba at 0.62 Å beneath it as cut", "Ba, with P at 1.23 Å beneath it as cut"]}, "method": {"name": "r²SCAN+rVV10 on a slab", "program": "dft", "known_error": "In our r²SCAN tests, work functions were 0.2 eV too low on average and up to 0.7 (37 faces of 16 crystals), and five elements' mean surface energies within 21% of measurement; compounds' are untested."}, "notes": ["The surface stress is rough: in our test on one face of a metal, it went from 0.8 to 1.9 N/m with the mesh and the thickness.", "The cut breaks 14.3 Ba–Pt (3.48 Å), 9.6 Ba–P (3.69 Å), 2.4 Pt–P (2.30 Å) and 2.4 Pt–Pt (2.61 Å) bonds per nm², for the two new faces together.", "The slab's two sides differ, so its energy and stress are their means, and any pair of numbers is in the order of the terminations.", "The slab is bare and stoichiometric. A learned potential (PET-OMat) chose its cut and starting positions, from which r²SCAN+rVV10 relaxed it, with its middle held. A reconstruction may have been missed, and no other thickness was tried.", "The values leave out spin–orbit coupling."], "values": {"mean_surface_energy_J_per_m2": 1.05, "work_function_eV": [3.17, 2.44], "mean_tensile_surface_stress_averaged_over_directions_N_per_m": 0.0, "outer_atoms_move_out_from_slab_middle_A": [{"Pt": -0.03}, {"Ba": -0.64}]}, "structure": {"origin_choice": 2, "cell": {"a": 5.219, "c": 15.178}, "sites": [["Ba", "4a", 0, 0.75, 0.125], ["Pt", "8d", 0, 0, 0.5], ["P", "4b", 0, 0.25, 0.375]], "relaxed_in": "r²SCAN+rVV10", "starting_structure": "a calculated one from the Alexandria database", "slab": {"atoms": 24, "thickness_A": 14.8, "surface_cell": {"a": 5.22, "b": 8.44, "gamma": 108.0}}}, "ground_state": {"method": "r²SCAN+rVV10", "program": "dft", "energy_above_hull_meV_per_atom": 22, "magnetic_order": "none"}, "notes_on_the_results": {"notes": ["Another cut of this face gives 1.03 J/m²."]}, "run_times": {"this_property": ["The learned potential PET-OMat, first guess at the structure, which DFT may not use (8 atoms): 13 s on 4 vCPUs (AMD EPYC).", "The learned potential PET-OMat, screening and relaxations of candidate slabs, 3 runs (at most 112 atoms): from 42 s (1 face) to 7.2 min (12 faces) on 16 vCPUs, summing to 8.6 min.", "r²SCAN+rVV10 relaxation in a fixed cell, 5 runs (cell with vacuum): from 38 s (16 atoms, 49 k-points, 7 steps) to 2.9 min (48 atoms, 20 k-points, 8 steps) on 16 vCPUs (Intel Xeon), summing to 8.7 min.", "r²SCAN+rVV10 single point, 9 runs: from 23 s (16 atoms, 121 k-points, cell with vacuum) to 3.0 min (48 atoms, 42 k-points, cell with vacuum) on 16 vCPUs (Intel Xeon), summing to 14 min.", "Together these used 8.3 vCPU-hours.", "These runs were for 5 cuts of its faces together."]}}